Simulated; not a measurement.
{"material": "amorphous SiO₂/largely crystalline HfO₂ with an oxide layer of 75% Ac and 25% Lu", "family": "dipole layers between amorphous silica and largely crystalline hafnia", "design": {"dopant": "Ac", "codopant": "Lu", "share": 25}, "added_cations_1e14_per_cm2": {"Ac": 5.44, "Lu": 1.81}, "method": "Learned potentials made this structure. NEP89 quenched the two films, and PET-MAD relaxed them, and then, with every mass set to 25 u, melted the middle of the stack at 5000 K, held it at 3200 K for 4.5 ps, cooled it to 1400 K in 9 ps and then to 100 K, and relaxed it. r²SCAN at 500 eV (PAW, Γ point, dipole correction) then relaxed it for up to 12 steps, towards 0.12 eV/Å. Atoms tagged 0 stayed where the potentials put them, and those tagged 2 moved as one body. The undoped stacks' and crystalline oxides' values were calculated beforehand in the DFT code, with the same PAW files. A threshold shift is the vacuum step of a blank, which is the same stack with a layer of HfO₂, less this stack's.", "check_against_measurements": "This method missed its check: for six elements, differences between mean shifts were 0.32 V off, where 0.25 was allowed and predicting no change gives 0.44. That supports a large change's direction, and not its size. The other quantities are unchecked. No measured shift was compared for Ac. No measured shift was compared for Lu.", "limits": "There is no silicon channel, gate metal or fixed charge, and the layer was put at the interface by hand. The potentials have no explicit long-range electrostatics. PET-MAD's energies favour large dipoles more than r²SCAN's do, so it probably exaggerates differences between layers. The slab's free faces can set its gap. The melt's height is fixed by an assumed volume for each oxide, which the added thickness mostly repeats.", "note": "This is one small glass. Its step scatters from glass to glass by 0.6 to 1.2 V, depending on the layer, so only the mean of many is a prediction. A state's shares are as the DFT code divides it among the atoms, and another division would give other shares.", "zero_of_the_shifts": "The blank only adds HfO₂ to HfO₂, which should shift nothing, yet its vacuum step lies 0.26 ± 0.05 V from that of the stack with no layer, for an unknown cause. So the zero of these shifts is unsure by about that much, and those from the blank were mostly more negative than the measured ones.", "threshold_shift_of_all_cells_V": {"mean": -0.499, "standard_error": 0.071, "cells": 128, "mean_from_the_stack_with_no_layer": -0.234}, "r2SCAN": {"vacuum_step_hafnia_less_silica_eV": -0.148, "slab_gap_eV": 3.726, "highest_filled_state_shares": {"Si": 0.0, "O": 0.92, "Hf": 0.03, "Ac": 0.02, "Lu": 0.03}, "lowest_empty_state_shares": {"Si": 0.26, "O": 0.67, "Hf": 0.0, "Ac": 0.07, "Lu": 0.0}, "threshold_shift_V": -1.874, "largest_force_left_eV_per_angstrom": 0.087, "dopants": {"Ac": {"effective_coordination_number": 5.38, "oxygen_bond_angstrom": 2.547, "share_of_its_oxygens_on_Si": 0.59, "share_of_its_oxygens_on_Hf": 0.44}, "Lu": {"effective_coordination_number": 5.27, "oxygen_bond_angstrom": 2.194, "share_of_its_oxygens_on_Si": 0.44, "share_of_its_oxygens_on_Hf": 0.56}}, "Si_O_Si_bridges": 40, "oxygens_on_one_Si": 16, "O_O_bonds": 0}, "structure_from_the_learned_potentials": {"cell_angstrom": [10.5, 10.5, 30.0], "elements": "Si O Si O Si O Si Si O O O Si O Si O O O Si O O O O Si O Si O O O O Si O O O O O O Si Si Si Si Si O O O O O Si O O O O O O O O O Si O O O Si Si O O O Si O Si O O Si Si O O Hf Hf O O Hf O Hf O O O O Hf Hf O Hf O Hf O O Hf O O O O O Hf O Hf O O O O Hf O O O O Hf O O Hf O O Hf Hf O O Hf O Hf Hf O Hf O O O Hf O O O Hf O O O O O O Hf Hf O O O O O O O Ac Ac O O Ac O O Lu Ac O O Ac Lu Ac", "tags": "01010000111111011111110110011001001011101000011110000010000101001101001012122112212112211222111221112121111122121111221112221212122122122212122211111111111111111111", "positions_angstrom": [[3.743, 9.258, 7.463], [4.639, 3.619, 11.139], [0.996, 9.025, 6.621], [4.206, 1.016, 10.663], [5.669, 6.847, 7.629], [3.729, 0.395, 7.676], [1.188, 6.043, 6.302], [9.689, 3.949, 6.07], [2.803, 0.909, 12.781], [3.784, 9.136, 11.6], [7.904, 6.411, 16.239], [8.891, 1.17, 9.625], [3.338, 6.404, 12.229], [0.666, 3.18, 10.825], [6.398, 7.084, 9.054], [8.952, 8.414, 15.054], [7.274, 3.102, 16.328], [8.91, 6.771, 15.046], [0.278, 4.567, 10.069], [8.506, 10.403, 10.504], [6.093, 5.145, 12.628], [0.817, 3.5, 12.384], [3.985, 4.706, 6.423], [5.75, 2.226, 14.296], [5.728, 2.681, 15.87], [5.349, 4.508, 5.497], [6.988, 3.467, 7.331], [6.416, 0.194, 12.791], [0.513, 0.918, 14.045], [10.188, 5.199, 8.736], [9.614, 4.097, 7.698], [2.174, 2.744, 14.744], [8.946, 6.193, 9.02], [3.477, 3.138, 6.662], [2.273, 8.444, 13.52], [4.702, 2.614, 8.743], [6.205, 4.01, 11.452], [6.924, 6.589, 12.844], [3.857, 2.555, 10.156], [4.295, 1.884, 7.359], [6.898, 1.636, 13.279], [2.595, 9.152, 6.313], [4.532, 5.652, 7.673], [8.241, 4.316, 5.365], [0.747, 9.041, 8.232], [2.237, 2.771, 10.239], [2.671, 7.845, 12.103], [7.472, 7.044, 11.293], [1.607, 7.879, 10.783], [8.18, 1.117, 6.327], [0.695, 7.567, 5.954], [9.844, 1.242, 8.336], [0.072, 10.287, 6.133], [0.232, 5.026, 5.484], [1.837, 10.379, 10.353], [2.716, 5.594, 5.898], [6.854, 4.629, 6.18], [5.634, 1.477, 6.546], [7.288, 1.22, 8.738], [6.962, 2.696, 11.991], [9.772, 1.103, 6.685], [3.055, 0.104, 11.418], [5.046, 8.304, 7.126], [3.22, 8.6, 8.856], [7.018, 4.703, 10.219], [7.546, 6.209, 9.868], [6.85, 6.189, 6.689], [1.752, 8.934, 9.547], [0.929, 5.877, 7.913], [10.278, 2.436, 5.886], [2.088, 1.155, 14.239], [7.044, 1.832, 7.241], [8.352, 1.621, 13.967], [3.064, 3.069, 22.622], [8.333, 1.896, 17.491], [1.815, 6.561, 24.209], [5.918, 4.815, 24.632], [7.963, 0.162, 16.602], [2.808, 9.935, 20.47], [0.668, 4.812, 24.635], [1.816, 3.063, 24.209], [4.857, 4.037, 15.919], [8.313, 3.062, 22.623], [6.915, 2.389, 19.06], [5.657, 8.619, 17.089], [9.727, 8.311, 23.104], [7.065, 3.063, 24.209], [4.385, 6.724, 18.925], [3.038, 3.291, 20.55], [0.671, 8.312, 24.629], [4.478, 8.315, 23.104], [5.592, 10.065, 22.819], [4.27, 4.862, 20.966], [1.34, 6.374, 16.632], [6.57, 10.323, 19.393], [0.67, 1.314, 24.632], [8.312, 6.566, 22.622], [8.992, 1.28, 20.875], [1.752, 8.195, 20.588], [5.179, 1.265, 18.931], [3.111, 4.817, 24.581], [8.191, 6.612, 20.432], [0.341, 6.56, 22.819], [4.037, 3.0, 18.79], [4.232, 8.387, 20.931], [9.699, 6.486, 19.039], [8.236, 9.878, 20.508], [9.566, 8.317, 20.976], [0.343, 3.064, 22.818], [3.062, 10.062, 22.621], [4.035, 10.041, 18.846], [9.728, 4.811, 23.106], [0.979, 4.404, 17.19], [7.092, 4.879, 20.238], [5.523, 8.421, 19.249], [6.957, 8.262, 20.822], [8.362, 1.317, 24.58], [1.814, 10.062, 24.206], [0.351, 8.354, 19.056], [4.012, 1.32, 20.837], [1.331, 10.288, 19.159], [9.728, 1.314, 23.105], [5.92, 1.313, 24.634], [7.064, 6.564, 24.208], [8.252, 3.198, 20.487], [3.112, 8.313, 24.579], [3.014, 6.551, 20.421], [3.112, 1.315, 24.574], [9.075, 9.357, 18.715], [8.359, 4.814, 24.577], [4.478, 4.815, 23.105], [9.56, 4.737, 20.965], [8.363, 8.314, 24.581], [8.312, 10.065, 22.623], [0.389, 4.728, 19.23], [5.591, 3.064, 22.82], [3.062, 6.564, 22.622], [5.92, 8.316, 24.631], [9.312, 3.304, 18.74], [0.339, 10.062, 22.819], [7.066, 7.097, 18.703], [4.48, 1.313, 23.103], [7.066, 10.064, 24.21], [5.591, 6.566, 22.817], [1.701, 6.438, 18.677], [10.06, 1.79, 16.422], [5.23, 1.52, 16.889], [10.36, 5.994, 15.157], [1.769, 4.95, 20.708], [3.03, 6.435, 15.592], [5.892, 5.044, 18.124], [1.853, 1.86, 17.437], [9.839, 2.202, 10.566], [1.384, 2.806, 19.523], [10.141, 3.395, 14.426], [8.297, 6.185, 13.614], [0.679, 8.205, 17.049], [9.384, 0.011, 15.034], [4.123, 8.727, 15.179], [5.972, 7.692, 13.446], [2.77, 0.28, 15.416], [3.556, 4.751, 13.898], [7.791, 8.456, 17.095], [6.346, 9.598, 10.821]]}, "structure_after_r2SCAN": {"cell_angstrom": [10.5, 10.5, 30.0], "elements": "Si O Si O Si O Si Si O O O Si O Si O O O Si O O O O Si O Si O O O O Si O O O O O O Si Si Si Si Si O O O O O Si O O O O O O O O O Si O O O Si Si O O O Si O Si O O Si Si O O Hf Hf O O Hf O Hf O O O O Hf Hf O Hf O Hf O O Hf O O O O O Hf O Hf O O O O Hf O O O O Hf O O Hf O O Hf Hf O O Hf O Hf Hf O Hf O O O Hf O O O Hf O O O O O O Hf Hf O O O O O O O Ac Ac O O Ac O O Lu Ac O O Ac Lu Ac", "tags": "01010000111111011111110110011001001011101000011110000010000101001101001012122112212112211222111221112121111122121111221112221212122122122212122211111111111111111111", "positions_angstrom": [[3.743, 9.258, 7.463], [4.524, 3.613, 11.08], [0.996, 9.025, 6.621], [4.164, 0.969, 10.604], [5.669, 6.847, 7.629], [3.729, 0.395, 7.676], [1.188, 6.043, 6.302], [9.689, 3.949, 6.07], [2.82, 0.92, 12.723], [3.736, 9.084, 11.588], [7.929, 6.409, 16.089], [8.858, 1.142, 9.627], [3.314, 6.412, 12.183], [0.644, 3.153, 10.814], [6.398, 7.084, 9.054], [8.839, 8.385, 14.748], [7.268, 3.056, 16.096], [8.878, 6.757, 14.851], [0.257, 4.553, 10.06], [8.495, 10.355, 10.48], [6.043, 5.081, 12.481], [0.898, 3.51, 12.346], [3.985, 4.706, 6.423], [5.688, 2.352, 14.026], [5.717, 2.72, 15.622], [5.349, 4.508, 5.497], [6.988, 3.467, 7.331], [6.415, 0.158, 12.834], [0.431, 0.861, 13.819], [10.188, 5.199, 8.736], [9.614, 4.097, 7.698], [2.074, 2.634, 14.715], [8.946, 6.193, 9.02], [3.477, 3.138, 6.662], [2.029, 8.456, 13.36], [4.702, 2.614, 8.743], [6.115, 3.96, 11.294], [6.909, 6.476, 12.719], [3.793, 2.499, 10.12], [4.295, 1.884, 7.359], [6.853, 1.671, 13.09], [2.595, 9.152, 6.313], [4.532, 5.652, 7.673], [8.241, 4.316, 5.365], [0.747, 9.041, 8.232], [2.174, 2.71, 10.137], [2.562, 7.8, 12.029], [7.56, 6.918, 11.23], [1.553, 7.795, 10.68], [8.18, 1.117, 6.327], [0.695, 7.567, 5.954], [9.844, 1.242, 8.336], [0.072, 10.287, 6.133], [0.232, 5.026, 5.484], [1.802, 10.334, 10.352], [2.716, 5.594, 5.898], [6.854, 4.629, 6.18], [5.634, 1.477, 6.546], [7.288, 1.22, 8.738], [6.857, 2.602, 11.711], [9.772, 1.103, 6.685], [3.039, 0.061, 11.395], [5.046, 8.304, 7.126], [3.22, 8.6, 8.856], [6.918, 4.658, 10.054], [7.531, 6.142, 9.806], [6.85, 6.189, 6.689], [1.739, 8.912, 9.534], [0.929, 5.877, 7.913], [10.278, 2.436, 5.886], [1.981, 1.084, 14.13], [7.044, 1.832, 7.241], [8.317, 1.754, 13.73], [2.926, 3.093, 22.328], [8.169, 1.75, 17.294], [1.677, 6.585, 23.914], [5.78, 4.839, 24.338], [7.774, 0.111, 16.242], [2.698, 9.935, 20.209], [0.53, 4.836, 24.34], [1.678, 3.087, 23.914], [4.868, 4.084, 15.69], [8.175, 3.086, 22.328], [6.745, 2.44, 18.834], [5.552, 8.595, 16.832], [9.589, 8.335, 22.81], [6.927, 3.088, 23.914], [4.244, 6.786, 18.649], [2.909, 3.304, 20.258], [0.533, 8.336, 24.334], [4.34, 8.339, 22.81], [5.454, 10.089, 22.524], [4.15, 4.876, 20.66], [1.268, 6.366, 16.379], [6.499, 10.365, 19.022], [0.532, 1.338, 24.337], [8.174, 6.59, 22.327], [8.865, 1.297, 20.59], [1.635, 8.191, 20.294], [5.045, 1.294, 18.629], [2.973, 4.841, 24.286], [8.064, 6.64, 20.15], [0.203, 6.584, 22.524], [3.886, 2.992, 18.496], [4.108, 8.417, 20.656], [9.585, 6.512, 18.78], [8.115, 9.906, 20.209], [9.44, 8.353, 20.684], [0.205, 3.088, 22.524], [2.924, 10.087, 22.326], [3.897, 10.08, 18.566], [9.59, 4.835, 22.811], [0.756, 4.41, 16.876], [6.986, 4.919, 20.005], [5.401, 8.45, 18.963], [6.827, 8.322, 20.551], [8.224, 1.341, 24.286], [1.676, 10.086, 23.911], [0.228, 8.34, 18.785], [3.893, 1.335, 20.566], [1.188, 10.293, 18.952], [9.59, 1.338, 22.81], [5.782, 1.337, 24.339], [6.926, 6.588, 23.913], [8.125, 3.226, 20.195], [2.974, 8.338, 24.284], [2.876, 6.55, 20.129], [2.974, 1.339, 24.279], [8.985, 9.421, 18.415], [8.221, 4.839, 24.282], [4.34, 4.839, 22.811], [9.449, 4.748, 20.676], [8.225, 8.338, 24.286], [8.174, 10.089, 22.329], [0.254, 4.7, 18.938], [5.453, 3.088, 22.526], [2.924, 6.588, 22.327], [5.782, 8.34, 24.337], [9.178, 3.265, 18.466], [0.201, 10.086, 22.524], [6.947, 7.129, 18.459], [4.342, 1.338, 22.808], [6.928, 10.088, 23.915], [5.453, 6.59, 22.523], [1.593, 6.389, 18.414], [9.899, 1.643, 16.242], [5.199, 1.539, 16.608], [10.346, 6.048, 14.888], [1.64, 4.954, 20.434], [2.954, 6.382, 15.37], [5.735, 5.045, 17.911], [1.678, 1.65, 17.268], [9.8, 2.2, 10.551], [1.248, 2.823, 19.271], [10.093, 3.443, 14.452], [8.218, 6.008, 13.524], [0.598, 8.196, 16.804], [9.233, 0.009, 14.692], [4.022, 8.669, 14.943], [6.029, 7.712, 13.154], [2.628, 0.166, 15.29], [3.433, 4.572, 13.699], [7.684, 8.465, 16.833], [6.383, 9.348, 11.002]]}, "run_times": ["melt and quench of 2 cells with the learned potential PET-MAD, 64 runs (164 atoms): 3,224 to 7,169 s each on 4 vCPUs (AMD EPYC, Intel Xeon).", "r²SCAN relaxation, 128 runs (164 atoms): 343 to 2,541 s each on 16 vCPUs (AMD EPYC, Intel Xeon).", "HSE06 single point, 4 runs (164 atoms): 760 to 2,092 s each on 16 vCPUs (AMD EPYC, Intel Xeon)."]}